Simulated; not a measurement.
{"formula": "TaV2P", "space_group": "Cmcm", "property": "electric field gradients and quadrupole couplings", "method": {"name": "r²SCAN", "program": "dft", "known_error": "In our tests on 74 crystals, 83 quadrupole couplings of various elements lay typically 10% from the measured ones, and within 25% four times in five, though small ones can be far off."}, "notes": ["The gradients are for atoms at rest. Vzz is the tensor's principal value of largest size. A coupling is the size of eQVzz/h, for the isotope's tabulated quadrupole moment Q (Stone, IAEA, INDC(NDS)-0833, 2021).", "Spin–orbit coupling is left out, which can move the gradients at and beside Ta. In our tests it moved some heavy elements' by next to nothing, and Bi's in Bi₂Se₃ by over half."], "caution": "Some of these results are doubtful; see the notes after them.", "values": {"sites": {"Ta": {"Vzz_1e21_V_per_m2": -9.59, "asymmetry": 0.19, "isotope": "181Ta", "quadrupole_coupling_size_MHz": 735, "highest_NQR_line_MHz": 157}, "V": {"Vzz_1e21_V_per_m2": -2.52, "asymmetry": 0.42, "Vzz_axis": "at 88° to its shortest bond (to P)", "isotope": "51V", "quadrupole_coupling_size_MHz": 3.17, "highest_NQR_line_MHz": 0.667}, "P": {"Vzz_1e21_V_per_m2": 1.68, "asymmetry": 0.27}}}, "structure": {"cell": {"a": 3.277, "b": 9.202, "c": 7.361}, "sites": [["Ta", "4c", 0, 0.0439, 0.25], ["V", "8f", 0, 0.351, 0.0514], ["P", "4c", 0, 0.7592, 0.25]], "relaxed_in": "r²SCAN", "starting_structure": "a calculated one from the Alexandria database"}, "ground_state": {"method": "r²SCAN", "program": "dft", "energy_above_hull_meV_per_atom": 0, "magnetic_order": "none"}, "notes_on_the_results": {"notes": ["By Löwdin's projections, V's d orbitals hold 4.07 electrons, and dxy + dx²−y² − (dxz + dyz)/2 − dz² is −0.07, with z along the axis of Vzz. These counts move charge from anions to cations, so they compare only between sites with like neighbours, and to about 0.03 electron. A positive imbalance makes Vzz more positive, but uneven p orbitals, which aren't counted, often outweigh it.", "At Ta and P, a coarser mesh of k-points may change the gradient by up to a quarter, or by 0.04 × 10²¹ V/m² where it is small."]}, "run_times": {"this_property": ["r²SCAN single point with electric field gradients, 2 runs (8 atoms): 14 s (1,800 k-points) and 20 s (3,456 k-points) on 16 vCPUs (AMD EPYC).", "r²SCAN single point (8 atoms, 800 k-points): 26 s on 4 vCPUs (AMD EPYC).", "Together these used 11 vCPU-minutes."]}}